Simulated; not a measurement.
{"formula": "La2Mn2C2N", "space_group": "C2/m", "property": "relaxed structure and formation energy", "method": {"name": "r²SCAN", "program": "dft", "known_error": "On magnetic metals in our tests, it missed measured formation enthalpies by 0.08 eV per atom and volumes by 2% on average. Its competing phases and elements may have used any of our builds. Put on one zero, their energies agreed within 0.13 meV per atom in nine of ten, but about one magnetic run in fifty ended in another state."}, "notes": ["A learned potential took the relaxation's first steps, and DFT finished it. No distortion of lower symmetry was looked for, except any that an order of spins or orbitals brings, so the crystal may be unstable against one.", "The hull is built from a list of measured and predicted phases of these elements, in the same method. Most of those were relaxed by a learned potential and then loosely by DFT, which in a few left the potential's cell as it was.", "In our tests the cohesive energies of 22 transition metals missed by 0.4 eV per atom on average, and a compound carries its elements' errors in proportion.", "The states at the Fermi level are averaged over about 0.1 eV.", "Our list of phases has no other structure of this formula, so none was compared.", "r²SCAN can give a metal moments that are too large, or that the real one lacks, and can choose the wrong order."], "structure": {"cell": {"a": 10.56, "b": 3.47, "c": 6.523, "beta": 121.95}, "sites": [["La", "4i", 0.4339, 0, 0.6707], ["Mn", "4i", 0.2002, 0, 0.081], ["C", "4i", 0.1958, 0, 0.7577], ["N", "2a", 0, 0, 0]], "relaxed_in": "r²SCAN", "before_relaxation": {"source": "a calculated one from the Alexandria database", "space_group": "C2/m", "cell": {"a": 10.321, "b": 3.451, "c": 6.562, "beta": 123.03}, "sites": [["La", "4i", 0.4319, 0, 0.6678], ["Mn", "4i", 0.1984, 0, 0.0781], ["C", "4i", 0.2019, 0, 0.7771], ["N", "2a", 0, 0, 0]]}}, "values": {"formation_energy_eV_per_atom": -0.498, "energy_above_hull_meV_per_atom": 117, "cohesive_energy_eV_per_atom": 5.4, "band_gap_eV": 0.0, "states_at_fermi_level_per_eV_per_atom": 0.39, "unenhanced_sommerfeld_coefficient_mJ_per_K2_per_mol_of_atoms": 0.91, "density_g_per_cm3": 6.97, "volume_Å3_per_atom": 14.49, "magnetic_order": "antiferromagnetic", "kind_of_order_is_decided_in_this_method": true, "net_moment_μB_per_formula_unit": 0.0, "dimensions_of_bonding": 3, "is_polar": false, "nearest_neighbours_Å": {"Mn–N": 1.89, "Mn–C": 2.03, "La–N": 2.55}, "neighbours": {"La": "2 N at 2.55 Å (86° apart), 5 C (1 at 2.86, 2 at 2.94 and 2 at 3.05 Å), 6 Mn at 3.17 to 3.31 Å and 6 La at 3.19 to 3.75 Å [1 more C at 3.71 Å]", "Mn": "1 N at 1.89 Å, 3 C (2 at 2.03 and 1 at 2.08 Å), 2 Mn at 2.53 Å and 6 La at 3.17 to 3.31 Å [MnNC₃ tetrahedron, angles 104 to 118°]", "C": "3 Mn (2 at 2.03 and 1 at 2.08 Å) and 5 La (1 at 2.86, 2 at 2.94 and 2 at 3.05 Å)", "N": "2 Mn at 1.89 Å (180° apart) and 4 La at 2.55 Å"}, "lowest_mixture_of_other_formulas": [{"formula": "La11Mn3C18", "space_group": "R-3", "share_of_atoms": 0.416, "formation_energy_eV_per_atom": -0.378, "structure_is_from": "the Materials Project"}, {"formula": "LaN", "space_group": "I4mm", "share_of_atoms": 0.286, "formation_energy_eV_per_atom": -1.531, "structure_is_from": "our own calculations"}, {"formula": "Mn4C", "space_group": "Pm-3m", "share_of_atoms": 0.26, "formation_energy_eV_per_atom": -0.076, "structure_is_from": "our own calculations"}, {"formula": "Mn", "share_of_atoms": 0.039}], "energy_above_that_mixture_meV_per_atom": 117}, "notes_on_the_results": {"notes": ["Through its 5 C and 2 N, La shares faces with 3 La, edges with 5 La and 6 Mn, and corners with 6 La and 7 Mn. Through its 3 C and 1 N, Mn shares edges with 6 La and 2 Mn, and corners with 7 La and 3 Mn (Mn–C/N–Mn 118 to 180°).", "The formation energy is relative to double hcp La, antiferromagnetic δ-Mn (lower in r²SCAN than its usual form), graphite and N₂ molecules.", "The LaN in the mixture lies 12 meV per atom below a measured form, which is in space group Fm-3m (COD 1537959)."]}, "run_times": {"relaxation_and_ground_state": ["The learned potential PET-OMat, first guess at the structure, which DFT may not use (7 atoms): 12 s on 4 vCPUs (AMD EPYC).", "r²SCAN single point, 2 runs (7 atoms): 13 s (108 k-points, spin-polarised) and 15 s (450 k-points, light settings) on 4 vCPUs (AMD EPYC).", "r²SCAN single point, 24 runs (spin-polarised): from 6 s (7 atoms, 576 k-points, light settings) to 25 s (7 atoms, 980 k-points) on 16 vCPUs (AMD EPYC), summing to 5.0 min.", "r²SCAN relaxation, 2 runs (7 atoms, spin-polarised): 24 s (432 k-points, 9 steps) and 34 s (384 k-points, 10 steps) on 16 vCPUs (AMD EPYC).", "r²SCAN single point with band energies (7 atoms, 980 k-points, bands at 614 k-points, spin-polarised): 40 s on 16 vCPUs (AMD EPYC).", "Together these used 1.8 vCPU-hours."]}}